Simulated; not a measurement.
{"formula": "Fe3Ni6Ga", "space_group": "P2_1/m", "property": "relaxed structure and formation energy", "method": {"name": "r²SCAN", "program": "dft", "known_error": "On magnetic metals in our tests, it missed measured formation enthalpies by 0.08 eV per atom and volumes by 2% on average. Its competing phases and elements may have used any of our builds. Put on one zero, their energies agreed within 0.13 meV per atom in nine of ten, but about one magnetic run in fifty ended in another state."}, "notes": ["A learned potential took the relaxation's first steps, and DFT finished it. No distortion of lower symmetry was looked for, except any that an order of spins or orbitals brings, so the crystal may be unstable against one.", "The hull is built from a list of measured and predicted phases of these elements, in the same method. Most of those were relaxed by a learned potential and then loosely by DFT, which in a few left the potential's cell as it was.", "In our tests the cohesive energies of 22 transition metals missed by 0.4 eV per atom on average, and a compound carries its elements' errors in proportion.", "The states at the Fermi level are averaged over about 0.1 eV.", "A label such as Fe1 counts that element's sites, in the structure's order.", "The formation energy is relative to ferromagnetic bcc Fe, ferromagnetic fcc Ni and α-Ga.", "Our list of phases has no other structure of this formula, so none was compared.", "r²SCAN puts the magnetic metals Cr, Fe and Co too low in energy beside many of their compounds, so one that has been made can seem unstable, most of all where that element is among its competing phases. In our tests, the formation energies of CoSb, Co₂P, Zr₂Co, HfCo₂, FeGe, FeSi and Cr₃Si lay about 0.1 to 0.2 eV per atom above measured ones, but those of Pt's alloys with Cr or Fe (CrPt₃, FePt, FePt₃ and Fe₃Pt) lay about as far below.", "r²SCAN can give a metal moments that are too large, or that the real one lacks, and can choose the wrong order."], "values": {"formation_energy_eV_per_atom": -0.152, "energy_above_hull_meV_per_atom": 27, "cohesive_energy_eV_per_atom": 4.63, "band_gap_eV": 0.0, "states_at_fermi_level_per_eV_per_atom": 0.59, "unenhanced_sommerfeld_coefficient_mJ_per_K2_per_mol_of_atoms": 1.39, "density_g_per_cm3": 8.74, "volume_Å3_per_atom": 11.2, "magnetic_order": "ferromagnetic", "kind_of_order_is_decided_in_this_method": true, "net_moment_μB_per_formula_unit": 12.17, "dimensions_of_bonding": 3, "is_polar": false, "nearest_neighbours_Å": {"Ni–Ni": 2.41, "Ni–Ga": 2.43, "Fe–Ni": 2.45}, "neighbours": {"Fe1 and Fe3": "4 Fe at 2.50 to 2.55 Å and 8 Ni at 2.45 to 2.56 Å [cuboctahedron]", "Fe2": "10 Ni at 2.46 to 2.54 Å and 2 Fe at 2.55 Å [cuboctahedron]", "Ni1": "1 Ga at 2.45 Å, 5 Fe (1 at 2.45, 1 at 2.49 and 3 at 2.50 Å) and 6 Ni (4 at 2.51 and 2 at 2.54 Å) [cuboctahedron]", "Ni2 and Ni5": "3 Ga at 2.47 to 2.60 Å, 4 Fe at 2.51 to 2.54 Å and 5 Ni at 2.52 to 2.56 Å [cuboctahedron]", "Ni3": "7 Ni at 2.41 to 2.54 Å, 1 Ga at 2.43 Å and 4 Fe (2 at 2.49 and 2 at 2.51 Å) [cuboctahedron]", "Ni4": "8 Ni at 2.41 to 2.55 Å, 2 Fe at 2.46 Å and 2 Ga at 2.51 Å [cuboctahedron]", "Ni6": "5 Ni (1 at 2.43, 2 at 2.51 and 2 at 2.52 Å) and 7 Fe at 2.49 to 2.56 Å [cuboctahedron]", "Ga": "10 Ni at 2.43 to 2.60 Å and 2 Ga at 2.73 Å [cuboctahedron]"}, "shortest_distances_of_other_pairs_Å": {"Fe–Ga": 3.45}, "lowest_mixture_of_other_formulas": [{"formula": "FeNi", "space_group": "P4/mmm", "share_of_atoms": 0.467, "formation_energy_eV_per_atom": -0.105, "structure_is_from": "the Materials Project"}, {"formula": "FeNi3", "space_group": "Pm-3m", "share_of_atoms": 0.267, "formation_energy_eV_per_atom": -0.13, "structure_is_from": "the Materials Project"}, {"formula": "Ni5Ga3", "space_group": "Cmmm", "share_of_atoms": 0.267, "formation_energy_eV_per_atom": -0.359, "structure_is_from": "the Materials Project"}], "energy_above_that_mixture_meV_per_atom": 27}, "structure": {"cell": {"a": 7.857, "b": 3.57, "c": 7.989, "beta": 91.13}, "sites": [["Fe", "2e", 0.0545, 0.25, 0.401], ["Fe", "2e", 0.2491, 0.25, -0.0002], ["Fe", "2e", 0.8481, 0.25, 0.7943], ["Ni", "2e", 0.1446, 0.25, 0.7032], ["Ni", "2e", 0.3566, 0.25, 0.3016], ["Ni", "2e", 0.5507, 0.25, 0.9028], ["Ni", "2e", 0.6571, 0.25, 0.1884], ["Ni", "2e", 0.747, 0.25, 0.4936], ["Ni", "2e", 0.9513, 0.25, 0.0997], ["Ga", "2e", 0.4421, 0.25, 0.6152]], "relaxed_in": "r²SCAN", "before_relaxation": {"source": "a calculated one from the Alexandria database", "space_group": "P2_1/m", "cell": {"a": 7.94, "b": 3.586, "c": 8.027, "beta": 90.86}, "sites": [["Fe", "2e", 0.053, 0.25, 0.3996], ["Fe", "2e", 0.2497, 0.25, 0.0001], ["Fe", "2e", 0.848, 0.25, 0.7958], ["Ni", "2e", 0.142, 0.25, 0.7028], ["Ni", "2e", 0.3537, 0.25, 0.3007], ["Ni", "2e", 0.552, 0.25, 0.9034], ["Ni", "2e", 0.6567, 0.25, 0.1903], ["Ni", "2e", 0.7497, 0.25, 0.4964], ["Ni", "2e", 0.9527, 0.25, 0.0989], ["Ga", "2e", 0.4408, 0.25, 0.6159]]}}, "notes_on_the_results": {"notes": ["The relaxed crystal is itself among the listed phases, one from Alexandria."]}, "run_times": {"relaxation_and_ground_state": ["The learned potential PET-OMat, first guess at the structure, which DFT may not use (20 atoms): 11 s on 4 vCPUs (Intel Xeon).", "r²SCAN single point, 3 runs (20 atoms, spin-polarised): from 34 s (40 k-points) to 4.7 min (400 k-points) on 4 vCPUs (Intel Xeon), summing to 6.2 min.", "r²SCAN single point, 3 runs (40 atoms, 96 k-points, spin-polarised, light settings): 5 s each on one H100 GPU, summing to 14 s.", "r²SCAN single point (40 atoms, 96 k-points, spin-polarised, light settings): 2.6 min on 16 vCPUs (Intel Xeon).", "r²SCAN relaxation (20 atoms, 192 k-points, spin-polarised, 6 steps): 5 s on one H100 GPU.", "r²SCAN relaxation (20 atoms, 400 k-points, spin-polarised, 4 steps): 61 s on 16 vCPUs (AMD EPYC).", "r²SCAN single point, 22 runs (light settings): from 43 s (20 atoms, 168 k-points) to 4.2 min (40 atoms, 84 k-points, spin-polarised) on 4 vCPUs, summing to 36 min.", "r²SCAN single point, 14 runs (spin-polarised): from 10 s (20 atoms, 168 k-points, light settings) to 2.0 min (40 atoms, 220 k-points) on 16 vCPUs, summing to 15 min.", "r²SCAN single point, 2 runs (spin-polarised, light settings): 4 s (40 atoms, 84 k-points) and 5 s (80 atoms, 40 k-points) on one H100 GPU.", "r²SCAN relaxation (40 atoms, 96 k-points, spin-polarised, 5 steps): 7 s on one H100 GPU.", "r²SCAN relaxation (40 atoms, 96 k-points, spin-polarised, 5 steps): 1.9 min on 16 vCPUs (AMD EPYC).", "r²SCAN single point with band energies, 2 runs (20 atoms, 400 k-points, bands at 137 k-points, spin-polarised): 6 s each on one H100 GPU.", "Together these used 8.4 vCPU-hours and 47 s of an H100."]}}